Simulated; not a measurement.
{"material": "amorphous C₈₅H₁₅ at 2.180 g/cm³", "nominal_atomic_percent": {"C": 85.0, "H": 15.0}, "how_its_cells_were_made": "Learned potentials (NEPs) cooled 6 melts of about 112 atoms (starting temperature 4000 K) at 140 K/ps, at the stated density. Of several coolings of each, the amorphous one of lowest energy was annealed by the learned potential PET-MAD. The amorphous ones were 4 from NEP89. VASP, in r²SCAN+rVV10 without spin, then relaxed each glass's atoms at 0 K. Springs hindered gas molecules from forming while it was hot. The density is an input. So fast a quench leaves far more dangling bonds than a real film has, and the composition may really crystallise or unmix.", "cells": 4, "density": {"method": "It's an input.", "g_per_cm3": 2.18}, "pressure": {"method": "The static pressure at that density, in r²SCAN+rVV10 by our DFT code.", "known_error": "It was within 1.5 GPa of VASP's in 19 films. It depends on the quench, and isn't a prediction of a deposited film's stress.", "gpa": 2.9}, "thermal_conductivity": {"method": "Calculated by the harmonic theory of Allen and Feldman, in r²SCAN+rVV10 without spin, by our plane-wave PAW DFT code. That relaxed each cell's atoms again at its volume, to 0.003 eV/Å, and found its force constants by perturbation theory, at 500 eV and the k-point (¼, ¼, ¼). They were interpolated to 4×4×4 wavevectors. The long-ranged forces of the Born charges are left out in every cell, where the filled and empty levels at that k-point, which may be a defect's, lie within 0.5 eV, and the levels there are smeared by 0.05 eV. A mode's diffusivity sums its couplings to the others by the heat flux, and we gave that sum's delta function a Gaussian's standard deviation of 2.6 to 2.7 meV, which is four spacings of the lower half of the modes. The modes have Bose–Einstein statistics, and the structure is frozen at every temperature. Anharmonicity, the long free paths of sound waves, any electrons' heat and a film's interfaces are left out.", "known_error": "It failed its check, and can read far too low. For 17 films of silicon nitride, silicon and carbon at room temperature, it gave a median 0.7 of the measured value, and 0.4 to 1.0 for eight in ten. It told them apart no better than one constant does. Hydrogenated silicon came out at a third of the measured value, and a bulk diamond-like carbon at under a tenth. Three carbon films read 0.8 to 1.5 at room temperature, and 0.4 to 0.9 at 100 K.", "numerical_tests": "In tests on ten networks' cells, more k-points moved the value at 300 K by 1% or less, and the Born charges' forces by up to 3%. Twice the atoms raised silicon's by 11%. VASP's force constants, with our own sum, agreed within about 1% in one cell.", "cautions": ["Some of these results are doubtful; see the notes after them."], "at_300_k_w_per_m_k": 1.56, "its_standard_error_over_the_cells": 0.03, "by_cell_at_300_k_w_per_m_k": {"1": 1.59, "2": 1.48, "3": 1.55, "4": 1.62}, "thermal_diffusivity_at_300_k_mm2_per_s": 0.892, "by_temperature_w_per_m_k": {"100 K": 0.417, "150 K": 0.739, "200 K": 1.05, "250 K": 1.33, "300 K": 1.56, "400 K": 1.92, "500 K": 2.16, "600 K": 2.32}, "notes_on_the_results": {"cautions": ["In every cell, halving or doubling the Gaussian changes the value at 100 K by 17 to 21%."]}}, "minimum_thermal_conductivity": {"method": "Cahill and Pohl's formula, for comparison, with the speeds of sound from Voigt's averages of VASP's r²SCAN+rVV10 elastic constants. For those a learned potential proposed how the ions follow a strain.", "known_error": "For 17 films, the value at 300 K was a median 0.75 of the measured one, and 0.55 to 1.5 for eight in ten. It told them apart no better than one constant does.", "longitudinal_and_transverse_speeds_km_per_s": [11.7, 6.79], "at_300_k_w_per_m_k": 1.9, "at_high_temperature_w_per_m_k": 3.6}, "thermodynamics": {"method": "Our harmonic sums over the same r²SCAN+rVV10 modes of our DFT code, at constant volume.", "known_error": "They weren't checked against measurements. They leave out anharmonicity, expansion, the glass transition and the configurational entropy.", "heat_capacity_j_per_g_k": {"100 K": 0.135, "150 K": 0.284, "200 K": 0.455, "250 K": 0.631, "300 K": 0.804, "400 K": 1.11, "500 K": 1.37, "600 K": 1.56}, "vibrational_entropy_at_300_k_j_per_k_and_mole_of_atoms": 5.15, "zero_point_energy_mev_per_atom": 188.0}, "vibrations": {"method": "Our sums over the same harmonic r²SCAN+rVV10 modes and Allen–Feldman diffusivities of our DFT code, with the cells pooled. A participation ratio is 1 where all atoms share a mode's energy equally.", "known_error": "They weren't checked against measurements. In four cells of various glasses, VASP's wavenumbers agreed within about 5 cm⁻¹ (root mean square). So small a cell describes the lowest band poorly, and overstates a localised mode's participation ratio.", "columns": ["per cent of the modes", "their mean diffusivity in mm²/s", "per cent of the conductivity at 300 K", "their mean participation ratio at Γ"], "by_wavenumber_per_cm": {"0 to 200": [3.2, 1.787, 18.8, 0.41], "200 to 400": [10.3, 1.103, 31.9, 0.43], "400 to 600": [13.3, 0.881, 24.9, 0.47], "600 to 800": [15.9, 0.69, 15.8, 0.46], "800 to 1000": [12.5, 0.519, 5.8, 0.33], "1000 to 1200": [11.6, 0.353, 2.1, 0.31], "1200 to 1400": [14.6, 0.163, 0.7, 0.25], "1400 to 1600": [10.8, 0.081, 0.1, 0.14], "1600 to 1800": [2.5, 0.02, 0.0, 0.06], "1800 to 2000": [0.1, 0.0, 0.0, 0.02], "2000 to 2200": [0.1, 0.0, 0.0, 0.02], "2800 to 3000": [0.4, 0.0, 0.0, 0.01], "3000 to 3200": [3.3, 0.0, 0.0, 0.01], "3200 to 3400": [1.3, 0.001, 0.0, 0.01]}}, "notes_on_the_results": {"remarks": ["2 of the 6 melts ended with crystallites or stacked layers, and are left out."]}, "run_times": ["r²SCAN+rVV10 relaxation, perturbation theory and Allen–Feldman sums in our DFT code, 4 runs (109 to 116 atoms): 338 to 821 s each on 16 vCPUs (AMD EPYC)."]}